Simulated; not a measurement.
{"formula": "Ba3In7Ga4", "space_group": "C2/m", "property": "electric field gradients and quadrupole couplings", "method": {"name": "r²SCAN", "program": "dft", "known_error": "In our tests on 74 crystals, 83 quadrupole couplings of various elements lay typically 10% from the measured ones, and within 25% four times in five, though small ones can be far off."}, "notes": ["The gradients are for atoms at rest. Vzz is the tensor's principal value of largest size. A coupling is the size of eQVzz/h, for the isotope's tabulated quadrupole moment Q (Stone, IAEA, INDC(NDS)-0833, 2021). A site's number counts its element's sites in the structure's order.", "Spin–orbit coupling is left out, which can move the gradients at and beside In. In our tests it moved some heavy elements' by next to nothing, and Bi's in Bi₂Se₃ by over half."], "caution": "Some of these results are doubtful; see the notes after them.", "values": {"sites": {"Ba1": {"Vzz_1e21_V_per_m2": 2.57, "asymmetry": 0.74, "isotope": "137Ba", "quadrupole_coupling_size_MHz": 14.7, "highest_NQR_line_MHz": 7.97}, "Ba2": {"Vzz_1e21_V_per_m2": -3.57, "asymmetry": 0.79, "isotope": "137Ba", "quadrupole_coupling_size_MHz": 20.3, "highest_NQR_line_MHz": 11.2}, "In1": {"Vzz_1e21_V_per_m2": 4.4, "asymmetry": 0.83, "isotope": "115In", "quadrupole_coupling_size_MHz": 82.1, "highest_NQR_line_MHz": 12.9}, "In2": {"Vzz_1e21_V_per_m2": -8.12, "asymmetry": 0.87, "isotope": "115In", "quadrupole_coupling_size_MHz": 152, "highest_NQR_line_MHz": 23.6}, "In3": {"Vzz_1e21_V_per_m2": -3.18, "asymmetry": 0.4, "isotope": "115In", "quadrupole_coupling_size_MHz": 59.4, "highest_NQR_line_MHz": 9.77}, "In4": {"Vzz_1e21_V_per_m2": -8.95, "asymmetry": 0.75, "isotope": "115In", "quadrupole_coupling_size_MHz": 167, "highest_NQR_line_MHz": 26.5}, "Ga1": {"Vzz_1e21_V_per_m2": -4.63, "asymmetry": 0.91, "Vzz_axis": "at 61° to its shortest bond (to In)", "isotope": "69Ga", "quadrupole_coupling_size_MHz": 19.2, "highest_NQR_line_MHz": 10.8}, "Ga2": {"Vzz_1e21_V_per_m2": 0.98, "asymmetry": 0.08, "Vzz_axis": "at 20° to its shortest bond (to In)", "isotope": "69Ga", "quadrupole_coupling_size_MHz": 4.06, "highest_NQR_line_MHz": 2.03}}}, "structure": {"cell": {"a": 18.091, "b": 4.819, "c": 10.862, "beta": 125.82}, "sites": [["Ba", "2a", 0, 0, 0], ["Ba", "4i", 0.3147, 0, 0.3052], ["In", "2c", 0, 0, 0.5], ["In", "4i", 0.1615, 0, 0.4288], ["In", "4i", 0.333, 0, 0.9698], ["In", "4i", 0.4941, 0, 0.7072], ["Ga", "4i", 0.1458, 0, 0.873], ["Ga", "4i", 0.3411, 0, 0.7186]], "relaxed_in": "r²SCAN", "starting_structure": "a calculated one from the Alexandria database"}, "ground_state": {"method": "r²SCAN", "program": "dft", "energy_above_hull_meV_per_atom": 77, "magnetic_order": "none"}, "notes_on_the_results": {"notes": ["At Ga2, a coarser mesh of k-points changes the gradient by 7%.", "By Löwdin's projections, Ga1's p orbital along the axis of Vzz holds 0.74 electrons, and the two across it 0.63 each on average; Ga2's p orbital along the axis of Vzz holds 0.71 electrons, and the two across it 0.74 each on average. These counts move charge from anions to cations, so they compare only between sites with like neighbours, and to about 0.03 electron. In our tests an imbalance of under 0.2 electron followed the gradient poorly.", "At Ba1, Ba2, In1, In2, In3 and In4, a coarser mesh of k-points may change the gradient by up to a quarter, or by 0.04 × 10²¹ V/m² where it is small.", "Where the asymmetry is near 1, Vzz's sign and axis say little."]}, "run_times": {"this_property": ["r²SCAN single point with electric field gradients, 2 runs (14 atoms): 21 s (240 k-points) and 63 s (648 k-points) on 16 vCPUs (Intel Xeon).", "r²SCAN single point (14 atoms, 240 k-points): 26 s on 16 vCPUs (AMD EPYC).", "Together these used 29 vCPU-minutes."]}}